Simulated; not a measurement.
{"formula": "InAs", "space_group": "P6_3mc", "property": "lattice thermal conductivity", "of": {"temperature_K": 600}, "method": {"name": "the phonons' Boltzmann equation with three-phonon, four-phonon and isotope scattering, and wave-like tunnelling between branches, on forces from r²SCAN+rVV10", "program": "The DFT code, phono3py 4.13 and FourPhonon 1.3, with our own scripts for the force constants", "known_error": "In our test of r²SCAN near 300 K on 44 crystals that are bonded in three dimensions, it lay typically 13% above single crystals' measured values and 50% above polycrystals', and one in ten was off by a factor of 2."}, "notes": ["The conductivity is a mean over directions, for the perfect lattice as it is at 0 K, whether or not that survives to this temperature.", "The force constants were fitted to the forces in 108 randomly displaced supercells, without the long-range forces of Born charges, for which the crystal's gap in r²SCAN+rVV10 is too narrow.", "The strongest bonds set the cubic forces' share, which says little of a loosely held atom.", "The carriers' medians are weighted by the heat that each mode carries, and that of the free path needn't be the product of the other two. These medians follow whichever modes still carry the heat, so more scattering can raise them.", "Branches are counted from the lowest at each wavevector.", "The phonons' mesh has 3,971 wavevectors, and a listed mode's share of the heat is that of all its equivalent wavevectors together. The modes nearest Γ also stand for the longer waves that the mesh misses, so their shares, and those of the lowest frequencies, depend on the mesh. The four-phonon rates are sampled at random, so the lifetime and share of a mode that is scattered mostly that way can be far off.", "Tunnelling between branches is in the conductivity, and is left out of the shares of the heat and of the medians. Tunnelling isn't calculated again for any figure in grains, with one isotope or without four-phonon scattering.", "The grains' walls are taken to scatter every phonon.", "Wavevectors q are in the reciprocal axes of the conventional cell."], "caution": "The crystal's structure or ground state is in some doubt; see the notes after the results.", "structure": {"cell": {"a": 4.291, "c": 7.054}, "sites": [["In", "2b", "1/3", "2/3", 0], ["As", "2b", "1/3", "2/3", 0.3743]], "relaxed_in": "r²SCAN+rVV10", "starting_structure": "a calculated one from the Open Quantum Materials Database"}, "values": {"conductivity_W_per_m_K": 9.4, "conductivity_by_axis_W_per_m_K": {"a": 9.2, "b": 9.2, "c": 9.7}, "isotopically_pure_conductivity_W_per_m_K": 9.4, "conductivity_in_100_nm_grains_W_per_m_K": 4.2, "lattice_thermal_diffusivity_mm2_per_s": 6.5, "isochoric_heat_capacity_MJ_per_m3_K": 1.45, "heat_carriers": {"median_free_path_nm": 150, "median_speed_km_per_s": 2.1, "median_lifetime_ps": 68, "percent_of_heat_capacity_that_carries_half_the_heat": 0.93}, "frequency_below_which_heat_is_carried_cm-1": {"50%": 34, "90%": 81}, "percent_of_heat_by_frequency_cm-1": {"0 to 20": 24, "20 to 40": 35, "40 to 60": 24, "60 to 80": 7, "80 to 100": 4, "100 to 120": 3, "over 120": 4}, "percent_of_heat_by_branch": {"1": 25, "2": 29, "3": 23, "4": 6, "5": 14, "6": 2, "7 to 12": 1}, "modes_that_carry_the_most_heat": [{"branch": 3, "at": "q = (1/19, 0, 1/11)", "equivalent_wavevectors": 12, "frequency_cm-1": 26, "speed_km_per_s": 4.0, "lifetime_ps": 230, "percent_of_heat": 7.0}, {"branch": 3, "at": "q = (1/19, 0, 0)", "equivalent_wavevectors": 6, "frequency_cm-1": 20, "speed_km_per_s": 4.2, "lifetime_ps": 290, "percent_of_heat": 5.5}, {"branch": 2, "at": "q = (1/19, 0, 1/11)", "equivalent_wavevectors": 12, "frequency_cm-1": 16, "speed_km_per_s": 2.4, "lifetime_ps": 370, "percent_of_heat": 3.9}, {"branch": 3, "at": "q = (0, 0, 1/11)", "equivalent_wavevectors": 2, "frequency_cm-1": 19, "speed_km_per_s": 4.5, "lifetime_ps": 360, "percent_of_heat": 2.6}, {"branch": 1, "at": "q = (1/19, 0, 1/11)", "equivalent_wavevectors": 12, "frequency_cm-1": 13, "speed_km_per_s": 2.0, "lifetime_ps": 290, "percent_of_heat": 2.2}, {"branch": 2, "at": "q = (1/19, 0, 0)", "equivalent_wavevectors": 6, "frequency_cm-1": 10, "speed_km_per_s": 2.1, "lifetime_ps": 440, "percent_of_heat": 2.0}, {"branch": 2, "at": "q = (1/19, 0, 2/11)", "equivalent_wavevectors": 12, "frequency_cm-1": 22, "speed_km_per_s": 2.4, "lifetime_ps": 180, "percent_of_heat": 1.6}, {"branch": 1, "at": "q = (1/19, 0, 0)", "equivalent_wavevectors": 6, "frequency_cm-1": 9, "speed_km_per_s": 1.9, "lifetime_ps": 380, "percent_of_heat": 1.6}], "heat_capacity_weighted_anharmonic_linewidth_percent_of_frequency": 2.5, "cubic_forces_at_classical_thermal_displacements_percent_of_harmonic": 26, "four_phonon_percent_of_heat_carrying_phonons_scattering": 40, "tunnelling_percent_of_conductivity": 1}, "ground_state": {"method": "r²SCAN+rVV10", "program": "dft", "energy_above_hull_meV_per_atom": 7, "magnetic_order": "none"}, "notes_on_the_results": {"notes": ["The conductivity would be 88% higher without four-phonon scattering, and 1% lower in the relaxation-time approximation. The rise without four-phonon scattering is more than those collisions' share suggests, partly since it rests on modes with little other scattering, which are sampled coarsely.", "Our own correction for the longest sound waves, which phono3py's mesh samples poorly, gives 11% of the conductivity.", "A separate calculation of its harmonic spectrum, by frozen waves, found no imaginary mode at its own wavevectors.", "The remaining notes are on the crystal's structure and ground state.", "The crystal lies 7 meV per atom above another structure of this formula, a measured one (COD 1537448) in space group F-43m.", "In r²SCAN+rVV10, a gap as narrow as this crystal's is often half the real one, or less."]}, "run_times": {"this_property": ["Drawing of randomly displaced supercells: 1 s on 4 vCPUs (AMD EPYC).", "r²SCAN+rVV10 single point, 108 runs: from 7 s (16 atoms, 36 k-points) to 54 s (32 atoms, 60 k-points) on 16 vCPUs (AMD EPYC), summing to 34 min.", "r²SCAN+rVV10 single point, 4 runs (16 atoms, 3×3×3 k-mesh): 15 to 19 s each on 4 vCPUs (AMD EPYC), summing to 71 s.", "phono3py and FourPhonon, phonon Boltzmann transport with three-phonon scattering and randomly sampled four-phonon processes, after a fit of force constants to given forces (4 atoms, 3,971 three-phonon q-points): 3.6 min on 16 vCPUs (AMD EPYC).", "Together these used 10 vCPU-hours."]}}